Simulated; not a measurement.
{"series": "Gases splitting across Si–Si in hydrogenated amorphous silicon carbide (SiC:H) with 42% H", "what_changes": "the gas", "about": "These values are gathered from the members' own records, and the series may have further members that aren't given here. A pair of members is compared in the methods that have both. The methods disagree on it if two put it in opposite orders, each by more than any stated margin, and it's otherwise too close to tell if one is within that margin. Signs are counted likewise. A percentage is null where the mean size is within the margin. Agreement between methods doesn't show that they're right.", "quantities": [{"quantity": "the lowest top over the free gas, in eV", "methods_and_checks": ["Plane-wave PAW DFT in VASP 6.6.1, at Γ, in periodic amorphous cells with no surface, which a learned potential quenched or annealed and DFT relaxed. The learned potential PET-MAD searched the bonds, and r²SCAN+rVV10 repeated a few. The other methods are single points at its structures. A molecule H–Y splits across a bond M–X, to give M–Y and X–H. It reacts, with no second one to help it, and energies have no zero-point term. A top is a path's highest saddle, and its barrier counts from the lowest minimum found before it, inside the film. A lowest value is among the few bonds that DFT repeated, and a typical one is a mean over about three near the potential's median. Energies over the free gas include the strain of making room in a cell of fixed volume, which a surface would spare, and which can outweigh the bonds' own energies in a dense film or for a large molecule. At a metal, Y usually ends among several cations, of which M is only one and needn't be the nearest, so a film's different bonds can give much the same products. In a silicate X may have no second Si, so that the reaction there cuts no bridge between two Si. These reactions missed our thin check against measurements: the lowest energies of reaction were about 1.1 eV (530%) too low, the measured ones lay between our lowest and typical ones, and one of three orders was wrong. In small molecules all four functionals put such tops about 0.2 eV (15%) under CCSD(T)'s, so their agreement doesn't bound the error. A typical value is also unsure by about 0.2 eV (11 to 27%), from the choice of bonds. In films with a metal, a harder search moved values by up to 0.4 eV (about half their size), and a large molecule's typical ones by far more."], "members": [{"member": "H₂", "r²SCAN+rVV10": 1.55, "r²SCAN": 1.65, "rev-vdW-DF2": 1.58, "PBE0-D3(BJ)": 1.56}, {"member": "NH₃", "r²SCAN+rVV10": 1.43, "r²SCAN": 1.69, "rev-vdW-DF2": 1.38, "PBE0-D3(BJ)": 1.47}, {"member": "H₂O", "r²SCAN+rVV10": 1.27, "r²SCAN": 1.47, "rev-vdW-DF2": 1.3, "PBE0-D3(BJ)": 1.42}, {"member": "CH₃OH", "r²SCAN+rVV10": 1.19, "r²SCAN": 1.58, "rev-vdW-DF2": 1.22, "PBE0-D3(BJ)": 1.3}, {"member": "HF", "r²SCAN+rVV10": 0.67, "r²SCAN": 0.82, "rev-vdW-DF2": 0.7, "PBE0-D3(BJ)": 0.89}, {"member": "H₂S", "r²SCAN+rVV10": 0.89, "r²SCAN": 1.25, "rev-vdW-DF2": 0.89, "PBE0-D3(BJ)": 0.91}, {"member": "HCl", "r²SCAN+rVV10": 0.26, "r²SCAN": 0.56, "rev-vdW-DF2": 0.29, "PBE0-D3(BJ)": 0.35}, {"member": "HBr", "r²SCAN+rVV10": 1.25, "r²SCAN": 1.61, "rev-vdW-DF2": 1.24, "PBE0-D3(BJ)": 1.25}], "agreement": {"margin": 0.1, "all methods": {"on_each_member's_sign": {"agree": 8, "disagree": 0}, "on_each_pair's_order": {"agree": 19, "disagree": 2, "too_close_to_tell": 7}}, "r²SCAN against r²SCAN+rVV10": {"on_each_member's_sign": {"agree": 8, "disagree": 0}, "on_each_pair's_order": {"agree": 21, "disagree": 0, "too_close_to_tell": 7}, "mean_difference": 0.265, "mean_absolute_difference_as_percent_of_the_mean_size": 24.9, "mean_absolute_difference_in_changes_between_members_as_percent_of_their_mean_size": 25.7}, "rev-vdW-DF2 against r²SCAN+rVV10": {"on_each_member's_sign": {"agree": 8, "disagree": 0}, "on_each_pair's_order": {"agree": 24, "disagree": 0, "too_close_to_tell": 4}, "mean_difference": 0.0112, "mean_absolute_difference_as_percent_of_the_mean_size": 2.5, "mean_absolute_difference_in_changes_between_members_as_percent_of_their_mean_size": 6.1}, "PBE0-D3(BJ) against r²SCAN+rVV10": {"on_each_member's_sign": {"agree": 8, "disagree": 0}, "on_each_pair's_order": {"agree": 22, "disagree": 0, "too_close_to_tell": 6}, "mean_difference": 0.08, "mean_absolute_difference_as_percent_of_the_mean_size": 7.5, "mean_absolute_difference_in_changes_between_members_as_percent_of_their_mean_size": 18.2}}}, {"quantity": "the barrier at the bond with the lowest top, in eV", "methods_and_checks": ["Plane-wave PAW DFT in VASP 6.6.1, at Γ, in periodic amorphous cells with no surface, which a learned potential quenched or annealed and DFT relaxed. The learned potential PET-MAD searched the bonds, and r²SCAN+rVV10 repeated a few. The other methods are single points at its structures. A molecule H–Y splits across a bond M–X, to give M–Y and X–H. It reacts, with no second one to help it, and energies have no zero-point term. A top is a path's highest saddle, and its barrier counts from the lowest minimum found before it, inside the film. A lowest value is among the few bonds that DFT repeated, and a typical one is a mean over about three near the potential's median. Energies over the free gas include the strain of making room in a cell of fixed volume, which a surface would spare, and which can outweigh the bonds' own energies in a dense film or for a large molecule. At a metal, Y usually ends among several cations, of which M is only one and needn't be the nearest, so a film's different bonds can give much the same products. In a silicate X may have no second Si, so that the reaction there cuts no bridge between two Si. These reactions missed our thin check against measurements: the lowest energies of reaction were about 1.1 eV (530%) too low, the measured ones lay between our lowest and typical ones, and one of three orders was wrong. In small molecules all four functionals put such tops about 0.2 eV (15%) under CCSD(T)'s, so their agreement doesn't bound the error. A typical value is also unsure by about 0.2 eV (11 to 27%), from the choice of bonds. In films with a metal, a harder search moved values by up to 0.4 eV (about half their size), and a large molecule's typical ones by far more."], "members": [{"member": "H₂", "r²SCAN+rVV10": 1.43, "r²SCAN": 1.43, "rev-vdW-DF2": 1.44, "PBE0-D3(BJ)": 1.51}, {"member": "NH₃", "r²SCAN+rVV10": 1.51, "r²SCAN": 1.53, "rev-vdW-DF2": 1.36, "PBE0-D3(BJ)": 1.57}, {"member": "H₂O", "r²SCAN+rVV10": 1.7, "r²SCAN": 1.71, "rev-vdW-DF2": 1.69, "PBE0-D3(BJ)": 1.79}, {"member": "CH₃OH", "r²SCAN+rVV10": 1.68, "r²SCAN": 1.69, "rev-vdW-DF2": 1.63, "PBE0-D3(BJ)": 1.75}, {"member": "HF", "r²SCAN+rVV10": 1.08, "r²SCAN": 1.09, "rev-vdW-DF2": 1.06, "PBE0-D3(BJ)": 1.22}, {"member": "H₂S", "r²SCAN+rVV10": 1.18, "r²SCAN": 1.2, "rev-vdW-DF2": 1.15, "PBE0-D3(BJ)": 1.27}, {"member": "HCl", "r²SCAN+rVV10": 0.58, "r²SCAN": 0.59, "rev-vdW-DF2": 0.56, "PBE0-D3(BJ)": 0.66}, {"member": "HBr", "r²SCAN+rVV10": 0.84, "r²SCAN": 0.87, "rev-vdW-DF2": 0.71, "PBE0-D3(BJ)": 1.03}], "agreement": {"margin": 0.1, "all methods": {"on_each_member's_sign": {"agree": 8, "disagree": 0}, "on_each_pair's_order": {"agree": 25, "disagree": 0, "too_close_to_tell": 3}}, "r²SCAN against r²SCAN+rVV10": {"on_each_member's_sign": {"agree": 8, "disagree": 0}, "on_each_pair's_order": {"agree": 25, "disagree": 0, "too_close_to_tell": 3}, "mean_difference": 0.0138, "mean_absolute_difference_as_percent_of_the_mean_size": 1.1, "mean_absolute_difference_in_changes_between_members_as_percent_of_their_mean_size": 2.1}, "rev-vdW-DF2 against r²SCAN+rVV10": {"on_each_member's_sign": {"agree": 8, "disagree": 0}, "on_each_pair's_order": {"agree": 25, "disagree": 0, "too_close_to_tell": 3}, "mean_difference": -0.05, "mean_absolute_difference_as_percent_of_the_mean_size": 4.2, "mean_absolute_difference_in_changes_between_members_as_percent_of_their_mean_size": 13.4}, "PBE0-D3(BJ) against r²SCAN+rVV10": {"on_each_member's_sign": {"agree": 8, "disagree": 0}, "on_each_pair's_order": {"agree": 25, "disagree": 0, "too_close_to_tell": 3}, "mean_difference": 0.1, "mean_absolute_difference_as_percent_of_the_mean_size": 8.0, "mean_absolute_difference_in_changes_between_members_as_percent_of_their_mean_size": 9.6}}}, {"quantity": "the lowest energy of reaction, in eV", "methods_and_checks": ["Plane-wave PAW DFT in VASP 6.6.1, at Γ, in periodic amorphous cells with no surface, which a learned potential quenched or annealed and DFT relaxed. The learned potential PET-MAD searched the bonds, and r²SCAN+rVV10 repeated a few. The other methods are single points at its structures. A molecule H–Y splits across a bond M–X, to give M–Y and X–H. It reacts, with no second one to help it, and energies have no zero-point term. A top is a path's highest saddle, and its barrier counts from the lowest minimum found before it, inside the film. A lowest value is among the few bonds that DFT repeated, and a typical one is a mean over about three near the potential's median. Energies over the free gas include the strain of making room in a cell of fixed volume, which a surface would spare, and which can outweigh the bonds' own energies in a dense film or for a large molecule. At a metal, Y usually ends among several cations, of which M is only one and needn't be the nearest, so a film's different bonds can give much the same products. In a silicate X may have no second Si, so that the reaction there cuts no bridge between two Si. These reactions missed our thin check against measurements: the lowest energies of reaction were about 1.1 eV (530%) too low, the measured ones lay between our lowest and typical ones, and one of three orders was wrong. In small molecules all four functionals put such tops about 0.2 eV (15%) under CCSD(T)'s, so their agreement doesn't bound the error. A typical value is also unsure by about 0.2 eV (11 to 27%), from the choice of bonds. In films with a metal, a harder search moved values by up to 0.4 eV (about half their size), and a large molecule's typical ones by far more."], "members": [{"member": "H₂", "r²SCAN+rVV10": -0.83, "r²SCAN": -0.74, "rev-vdW-DF2": -0.63, "PBE0-D3(BJ)": -0.82}, {"member": "NH₃", "r²SCAN+rVV10": -0.38, "r²SCAN": -0.14, "rev-vdW-DF2": -0.27, "PBE0-D3(BJ)": -0.29}, {"member": "H₂O", "r²SCAN+rVV10": -1.6, "r²SCAN": -1.4, "rev-vdW-DF2": -1.27, "PBE0-D3(BJ)": -1.42}, {"member": "CH₃OH", "r²SCAN+rVV10": -0.4, "r²SCAN": -0.01, "rev-vdW-DF2": -0.12, "PBE0-D3(BJ)": -0.43}, {"member": "HF", "r²SCAN+rVV10": -2.19, "r²SCAN": -2.04, "rev-vdW-DF2": -1.85, "PBE0-D3(BJ)": -1.92}, {"member": "H₂S", "r²SCAN+rVV10": -0.03, "r²SCAN": 0.3, "rev-vdW-DF2": 0.04, "PBE0-D3(BJ)": -0.13}, {"member": "HCl", "r²SCAN+rVV10": -0.97, "r²SCAN": -0.68, "rev-vdW-DF2": -0.72, "PBE0-D3(BJ)": -1.0}, {"member": "HBr", "r²SCAN+rVV10": -0.41, "r²SCAN": -0.08, "rev-vdW-DF2": -0.32, "PBE0-D3(BJ)": -0.5}], "agreement": {"margin": 0.1, "all methods": {"on_each_member's_sign": {"agree": 5, "disagree": 1, "too_close_to_tell": 2}, "on_each_pair's_order": {"agree": 24, "disagree": 1, "too_close_to_tell": 3}}, "r²SCAN against r²SCAN+rVV10": {"on_each_member's_sign": {"agree": 5, "disagree": 0, "too_close_to_tell": 3}, "on_each_pair's_order": {"agree": 24, "disagree": 0, "too_close_to_tell": 4}, "mean_difference": 0.253, "mean_absolute_difference_as_percent_of_the_mean_size": 29.7, "mean_absolute_difference_in_changes_between_members_as_percent_of_their_mean_size": 14.7}, "rev-vdW-DF2 against r²SCAN+rVV10": {"on_each_member's_sign": {"agree": 7, "disagree": 0, "too_close_to_tell": 1}, "on_each_pair's_order": {"agree": 24, "disagree": 0, "too_close_to_tell": 4}, "mean_difference": 0.209, "mean_absolute_difference_as_percent_of_the_mean_size": 24.5, "mean_absolute_difference_in_changes_between_members_as_percent_of_their_mean_size": 15.6}, "PBE0-D3(BJ) against r²SCAN+rVV10": {"on_each_member's_sign": {"agree": 7, "disagree": 0, "too_close_to_tell": 1}, "on_each_pair's_order": {"agree": 25, "disagree": 0, "too_close_to_tell": 3}, "mean_difference": 0.0375, "mean_absolute_difference_as_percent_of_the_mean_size": 11.7, "mean_absolute_difference_in_changes_between_members_as_percent_of_their_mean_size": 18.6}}}, {"quantity": "a typical top over the free gas, in eV", "methods_and_checks": ["Plane-wave PAW DFT in VASP 6.6.1, at Γ, in periodic amorphous cells with no surface, which a learned potential quenched or annealed and DFT relaxed. The learned potential PET-MAD searched the bonds, and r²SCAN+rVV10 repeated a few. The other methods are single points at its structures. A molecule H–Y splits across a bond M–X, to give M–Y and X–H. It reacts, with no second one to help it, and energies have no zero-point term. A top is a path's highest saddle, and its barrier counts from the lowest minimum found before it, inside the film. A lowest value is among the few bonds that DFT repeated, and a typical one is a mean over about three near the potential's median. Energies over the free gas include the strain of making room in a cell of fixed volume, which a surface would spare, and which can outweigh the bonds' own energies in a dense film or for a large molecule. At a metal, Y usually ends among several cations, of which M is only one and needn't be the nearest, so a film's different bonds can give much the same products. In a silicate X may have no second Si, so that the reaction there cuts no bridge between two Si. These reactions missed our thin check against measurements: the lowest energies of reaction were about 1.1 eV (530%) too low, the measured ones lay between our lowest and typical ones, and one of three orders was wrong. In small molecules all four functionals put such tops about 0.2 eV (15%) under CCSD(T)'s, so their agreement doesn't bound the error. A typical value is also unsure by about 0.2 eV (11 to 27%), from the choice of bonds. In films with a metal, a harder search moved values by up to 0.4 eV (about half their size), and a large molecule's typical ones by far more."], "members": [{"member": "H₂", "note": "It's over 3 bonds. A doubt at one of them: The path's stretches weren't all joined by saddles' own descents, so it may have a further hump. ", "r²SCAN+rVV10": 2.99, "r²SCAN": 3.09, "rev-vdW-DF2": 2.95, "PBE0-D3(BJ)": 3.02}, {"member": "NH₃", "note": "It's over 3 bonds. The potential found a path of this reaction's own at only 15 of 40 random bonds. M and X stay bonded at 1 of them.", "r²SCAN+rVV10": 2.85, "r²SCAN": 3.11, "rev-vdW-DF2": 2.84, "PBE0-D3(BJ)": 2.87}, {"member": "H₂O", "note": "It's over 3 bonds. The potential found a path of this reaction's own at only 19 of 40 random bonds.", "r²SCAN+rVV10": 2.53, "r²SCAN": 2.75, "rev-vdW-DF2": 2.52, "PBE0-D3(BJ)": 2.68}, {"member": "CH₃OH", "note": "It's over 3 bonds. The potential found a path of this reaction's own at only 16 of 40 random bonds.", "r²SCAN+rVV10": 2.72, "r²SCAN": 3.15, "rev-vdW-DF2": 2.74, "PBE0-D3(BJ)": 2.74}, {"member": "HF", "note": "It's over 3 bonds. The potential found a path of this reaction's own at only 23 of 40 random bonds. M and X stay bonded at 1 of them.", "r²SCAN+rVV10": 1.61, "r²SCAN": 1.78, "rev-vdW-DF2": 1.62, "PBE0-D3(BJ)": 1.8}, {"member": "H₂S", "note": "It's over 3 bonds. The potential found a path of this reaction's own at only 14 of 40 random bonds.", "r²SCAN+rVV10": 2.69, "r²SCAN": 3.05, "rev-vdW-DF2": 2.61, "PBE0-D3(BJ)": 2.55}, {"member": "HCl", "note": "It's over 3 bonds. The potential found a path of this reaction's own at only 8 of 40 random bonds.", "r²SCAN+rVV10": 1.62, "r²SCAN": 1.93, "rev-vdW-DF2": 1.61, "PBE0-D3(BJ)": 1.65}, {"member": "HBr", "note": "It's over 3 bonds. The potential found a path of this reaction's own at only 6 of 40 random bonds.", "r²SCAN+rVV10": 1.79, "r²SCAN": 2.15, "rev-vdW-DF2": 1.74, "PBE0-D3(BJ)": 1.71}], "agreement": {"margin": 0.1, "all methods": {"on_each_member's_sign": {"agree": 8, "disagree": 0}, "on_each_pair's_order": {"agree": 17, "disagree": 2, "too_close_to_tell": 9}}, "r²SCAN against r²SCAN+rVV10": {"on_each_member's_sign": {"agree": 8, "disagree": 0}, "on_each_pair's_order": {"agree": 21, "disagree": 0, "too_close_to_tell": 7}, "mean_difference": 0.276, "mean_absolute_difference_as_percent_of_the_mean_size": 11.8, "mean_absolute_difference_in_changes_between_members_as_percent_of_their_mean_size": 19.9}, "rev-vdW-DF2 against r²SCAN+rVV10": {"on_each_member's_sign": {"agree": 8, "disagree": 0}, "on_each_pair's_order": {"agree": 24, "disagree": 0, "too_close_to_tell": 4}, "mean_difference": -0.0213, "mean_absolute_difference_as_percent_of_the_mean_size": 1.2, "mean_absolute_difference_in_changes_between_members_as_percent_of_their_mean_size": 5.8}, "PBE0-D3(BJ) against r²SCAN+rVV10": {"on_each_member's_sign": {"agree": 8, "disagree": 0}, "on_each_pair's_order": {"agree": 22, "disagree": 1, "too_close_to_tell": 5}, "mean_difference": 0.0275, "mean_absolute_difference_as_percent_of_the_mean_size": 3.5, "mean_absolute_difference_in_changes_between_members_as_percent_of_their_mean_size": 18.7}}}, {"quantity": "a typical barrier, in eV", "methods_and_checks": ["Plane-wave PAW DFT in VASP 6.6.1, at Γ, in periodic amorphous cells with no surface, which a learned potential quenched or annealed and DFT relaxed. The learned potential PET-MAD searched the bonds, and r²SCAN+rVV10 repeated a few. The other methods are single points at its structures. A molecule H–Y splits across a bond M–X, to give M–Y and X–H. It reacts, with no second one to help it, and energies have no zero-point term. A top is a path's highest saddle, and its barrier counts from the lowest minimum found before it, inside the film. A lowest value is among the few bonds that DFT repeated, and a typical one is a mean over about three near the potential's median. Energies over the free gas include the strain of making room in a cell of fixed volume, which a surface would spare, and which can outweigh the bonds' own energies in a dense film or for a large molecule. At a metal, Y usually ends among several cations, of which M is only one and needn't be the nearest, so a film's different bonds can give much the same products. In a silicate X may have no second Si, so that the reaction there cuts no bridge between two Si. These reactions missed our thin check against measurements: the lowest energies of reaction were about 1.1 eV (530%) too low, the measured ones lay between our lowest and typical ones, and one of three orders was wrong. In small molecules all four functionals put such tops about 0.2 eV (15%) under CCSD(T)'s, so their agreement doesn't bound the error. A typical value is also unsure by about 0.2 eV (11 to 27%), from the choice of bonds. In films with a metal, a harder search moved values by up to 0.4 eV (about half their size), and a large molecule's typical ones by far more."], "members": [{"member": "H₂", "note": "It's over 3 bonds. At 1 of them it counts from a minimum at which the reaction has already begun. A doubt at one of them: The path's stretches weren't all joined by saddles' own descents, so it may have a further hump. ", "r²SCAN+rVV10": 2.43, "r²SCAN": 2.44, "rev-vdW-DF2": 2.37, "PBE0-D3(BJ)": 2.54}, {"member": "NH₃", "note": "It's over 3 bonds. The potential found a path of this reaction's own at only 15 of 40 random bonds. M and X stay bonded at 1 of them.", "r²SCAN+rVV10": 3.0, "r²SCAN": 3.0, "rev-vdW-DF2": 2.89, "PBE0-D3(BJ)": 3.01}, {"member": "H₂O", "note": "It's over 3 bonds. The potential found a path of this reaction's own at only 19 of 40 random bonds.", "r²SCAN+rVV10": 2.81, "r²SCAN": 2.82, "rev-vdW-DF2": 2.7, "PBE0-D3(BJ)": 2.92}, {"member": "CH₃OH", "note": "It's over 3 bonds. The potential found a path of this reaction's own at only 16 of 40 random bonds.", "r²SCAN+rVV10": 1.63, "r²SCAN": 1.64, "rev-vdW-DF2": 1.59, "PBE0-D3(BJ)": 1.74}, {"member": "HF", "note": "It's over 3 bonds. The potential found a path of this reaction's own at only 23 of 40 random bonds. M and X stay bonded at 1 of them.", "r²SCAN+rVV10": 2.07, "r²SCAN": 2.07, "rev-vdW-DF2": 1.99, "PBE0-D3(BJ)": 2.14}, {"member": "H₂S", "note": "It's over 3 bonds. The potential found a path of this reaction's own at only 14 of 40 random bonds.", "r²SCAN+rVV10": 1.79, "r²SCAN": 1.8, "rev-vdW-DF2": 1.69, "PBE0-D3(BJ)": 1.88}, {"member": "HCl", "note": "It's over 3 bonds. The potential found a path of this reaction's own at only 8 of 40 random bonds.", "r²SCAN+rVV10": 1.52, "r²SCAN": 1.52, "rev-vdW-DF2": 1.46, "PBE0-D3(BJ)": 1.61}, {"member": "HBr", "note": "It's over 3 bonds. The potential found a path of this reaction's own at only 6 of 40 random bonds.", "r²SCAN+rVV10": 1.35, "r²SCAN": 1.37, "rev-vdW-DF2": 1.24, "PBE0-D3(BJ)": 1.45}], "agreement": {"margin": 0.1, "all methods": {"on_each_member's_sign": {"agree": 8, "disagree": 0}, "on_each_pair's_order": {"agree": 26, "disagree": 0, "too_close_to_tell": 2}}, "r²SCAN against r²SCAN+rVV10": {"on_each_member's_sign": {"agree": 8, "disagree": 0}, "on_each_pair's_order": {"agree": 28, "disagree": 0}, "mean_difference": 0.0075, "mean_absolute_difference_as_percent_of_the_mean_size": 0.4, "mean_absolute_difference_in_changes_between_members_as_percent_of_their_mean_size": 1.1}, "rev-vdW-DF2 against r²SCAN+rVV10": {"on_each_member's_sign": {"agree": 8, "disagree": 0}, "on_each_pair's_order": {"agree": 27, "disagree": 0, "too_close_to_tell": 1}, "mean_difference": -0.0837, "mean_absolute_difference_as_percent_of_the_mean_size": 4.0, "mean_absolute_difference_in_changes_between_members_as_percent_of_their_mean_size": 4.4}, "PBE0-D3(BJ) against r²SCAN+rVV10": {"on_each_member's_sign": {"agree": 8, "disagree": 0}, "on_each_pair's_order": {"agree": 27, "disagree": 0, "too_close_to_tell": 1}, "mean_difference": 0.0862, "mean_absolute_difference_as_percent_of_the_mean_size": 4.2, "mean_absolute_difference_in_changes_between_members_as_percent_of_their_mean_size": 4.7}}}, {"quantity": "a typical energy of reaction, in eV", "methods_and_checks": ["Plane-wave PAW DFT in VASP 6.6.1, at Γ, in periodic amorphous cells with no surface, which a learned potential quenched or annealed and DFT relaxed. The learned potential PET-MAD searched the bonds, and r²SCAN+rVV10 repeated a few. The other methods are single points at its structures. A molecule H–Y splits across a bond M–X, to give M–Y and X–H. It reacts, with no second one to help it, and energies have no zero-point term. A top is a path's highest saddle, and its barrier counts from the lowest minimum found before it, inside the film. A lowest value is among the few bonds that DFT repeated, and a typical one is a mean over about three near the potential's median. Energies over the free gas include the strain of making room in a cell of fixed volume, which a surface would spare, and which can outweigh the bonds' own energies in a dense film or for a large molecule. At a metal, Y usually ends among several cations, of which M is only one and needn't be the nearest, so a film's different bonds can give much the same products. In a silicate X may have no second Si, so that the reaction there cuts no bridge between two Si. These reactions missed our thin check against measurements: the lowest energies of reaction were about 1.1 eV (530%) too low, the measured ones lay between our lowest and typical ones, and one of three orders was wrong. In small molecules all four functionals put such tops about 0.2 eV (15%) under CCSD(T)'s, so their agreement doesn't bound the error. A typical value is also unsure by about 0.2 eV (11 to 27%), from the choice of bonds. In films with a metal, a harder search moved values by up to 0.4 eV (about half their size), and a large molecule's typical ones by far more."], "members": [{"member": "H₂", "note": "It's over 3 bonds.", "r²SCAN+rVV10": 0.68, "r²SCAN": 0.76, "rev-vdW-DF2": 0.78, "PBE0-D3(BJ)": 0.54}, {"member": "NH₃", "note": "It's over 3 bonds. The potential found a path of this reaction's own at only 15 of 40 random bonds. M and X stay bonded at 1 of them.", "r²SCAN+rVV10": 1.17, "r²SCAN": 1.41, "rev-vdW-DF2": 1.3, "PBE0-D3(BJ)": 1.13}, {"member": "H₂O", "note": "It's over 3 bonds. The potential found a path of this reaction's own at only 19 of 40 random bonds.", "r²SCAN+rVV10": 0.05, "r²SCAN": 0.24, "rev-vdW-DF2": 0.26, "PBE0-D3(BJ)": 0.15}, {"member": "CH₃OH", "note": "It's over 3 bonds. The potential found a path of this reaction's own at only 16 of 40 random bonds.", "r²SCAN+rVV10": 0.63, "r²SCAN": 1.03, "rev-vdW-DF2": 0.86, "PBE0-D3(BJ)": 0.61}, {"member": "HF", "note": "It's over 3 bonds. The potential found a path of this reaction's own at only 23 of 40 random bonds. M and X stay bonded at 1 of them.", "r²SCAN+rVV10": -0.15, "r²SCAN": -0.02, "rev-vdW-DF2": 0.08, "PBE0-D3(BJ)": -0.01}, {"member": "H₂S", "note": "It's over 3 bonds. The potential found a path of this reaction's own at only 14 of 40 random bonds.", "r²SCAN+rVV10": 0.92, "r²SCAN": 1.25, "rev-vdW-DF2": 0.99, "PBE0-D3(BJ)": 0.71}, {"member": "HCl", "note": "It's over 3 bonds. The potential found a path of this reaction's own at only 8 of 40 random bonds.", "r²SCAN+rVV10": 0.1, "r²SCAN": 0.38, "rev-vdW-DF2": 0.18, "PBE0-D3(BJ)": 0.1}, {"member": "HBr", "note": "It's over 3 bonds. The potential found a path of this reaction's own at only 6 of 40 random bonds.", "r²SCAN+rVV10": 0.53, "r²SCAN": 0.85, "rev-vdW-DF2": 0.61, "PBE0-D3(BJ)": 0.38}], "agreement": {"margin": 0.1, "all methods": {"on_each_member's_sign": {"agree": 5, "disagree": 0, "too_close_to_tell": 3}, "on_each_pair's_order": {"agree": 22, "disagree": 0, "too_close_to_tell": 6}}, "r²SCAN against r²SCAN+rVV10": {"on_each_member's_sign": {"agree": 5, "disagree": 0, "too_close_to_tell": 3}, "on_each_pair's_order": {"agree": 24, "disagree": 0, "too_close_to_tell": 4}, "mean_difference": 0.246, "mean_absolute_difference_as_percent_of_the_mean_size": 46.6, "mean_absolute_difference_in_changes_between_members_as_percent_of_their_mean_size": 23.8}, "rev-vdW-DF2 against r²SCAN+rVV10": {"on_each_member's_sign": {"agree": 5, "disagree": 0, "too_close_to_tell": 3}, "on_each_pair's_order": {"agree": 24, "disagree": 0, "too_close_to_tell": 4}, "mean_difference": 0.141, "mean_absolute_difference_as_percent_of_the_mean_size": 26.7, "mean_absolute_difference_in_changes_between_members_as_percent_of_their_mean_size": 14.8}, "PBE0-D3(BJ) against r²SCAN+rVV10": {"on_each_member's_sign": {"agree": 5, "disagree": 0, "too_close_to_tell": 3}, "on_each_pair's_order": {"agree": 24, "disagree": 0, "too_close_to_tell": 4}, "mean_difference": -0.04, "mean_absolute_difference_as_percent_of_the_mean_size": 18.9, "mean_absolute_difference_in_changes_between_members_as_percent_of_their_mean_size": 26.8}}}]}